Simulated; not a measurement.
{"formula": "Cr2CoB2", "space_group": "Cmmm", "property": "plasma frequency and Fermi velocity", "method": {"name": "r²SCAN", "program": "The DFT code and BoltzTraP2 26.3.1", "known_error": "In our tests on 28 metals, its plasma frequencies missed the measured ones by 13% in the median and were mostly too high, most of all in the magnets Fe and FeSn, at 1.7 and 2.6 times the measured."}, "notes": ["BoltzTraP2 interpolated the bands from 1836 irreducible k-points. The sums over the Fermi surface are at 300 K, without spin–orbit coupling. The plasma frequency is Drude's, unscreened. All electrons are taken to have one mean free path λ, which isn't calculated. Correlations that make electrons heavier are left out.", "These are the figures of the magnetic order that is given, and can change much with that order.", "The remaining notes are on the crystal's structure and ground state.", "r²SCAN puts the magnetic metals Cr, Fe and Co too low in energy beside many of their compounds, so one that has been made can seem unstable, most of all where that element is among its competing phases.", "r²SCAN can give a metal moments that are too large, or that the real one lacks, and can choose the wrong order."], "structure": {"cell": {"a": 2.92, "b": 10.54, "c": 2.939}, "sites": [["Cr", "4i", 0, 0.1408, 0], ["Co", "2c", 0.5, 0, 0.5], ["B", "4j", 0, 0.2963, 0.5]], "relaxed_in": "r²SCAN", "starting_structure": "a calculated one from the Open Quantum Materials Database"}, "values": {"plasma_frequency_eV": 3.62, "rms_fermi_velocity_1e5_m_per_s": 3.22, "resistivity_times_mean_free_path_1e-16_ohm_m2": 13.5, "lowest_plasma_frequency_eV": 2.9, "highest_plasma_frequency_eV": 4.19, "resistivity_times_mean_free_path_along_best_axis_1e-16_ohm_m2": 10.3, "resistivity_times_mean_free_path_along_worst_axis_1e-16_ohm_m2": 20.6, "spin_polarisation_of_current_percent": -23}, "ground_state": {"method": "r²SCAN", "program": "dft", "energy_above_hull_meV_per_atom": 39, "magnetic_order": "ferromagnetic"}, "notes_on_the_results": {"notes": ["The plasma frequency is 4.19 eV along c, 3.64 along a and 2.90 along b, with a root mean square of 3.62.", "The resistivity times λ is 10.3 × 10⁻¹⁶ Ω m² along c, 12.9 along a and 20.6 along b, with a harmonic mean of 13.5.", "The mean plasma frequency is 2.25 eV for the majority spin and 2.83 eV for the minority spin, which add in squares. In these sums the two spins have 0.26 and 0.18 states per eV and atom, with root-mean-square velocities of 2.59 and 3.98 × 10⁵ m/s. With one relaxation time, the current's spin polarisation is 23%, in favour of the minority spin."]}, "run_times": {"this_property": ["r²SCAN single point with band energies, 6 runs (5 atoms, 1,944 k-points, spin-polarised): from 13 s (bands at 320 k-points) to 33 s (bands at 918 k-points) on 16 vCPUs (Intel Xeon), summing to 2.0 min.", "BoltzTraP2, band interpolation and Boltzmann transport, 3 runs (5 atoms, 10 bands): from 5 s (302 irreducible k-points) to 23 s (1,836 irreducible k-points) on 4 vCPUs (AMD EPYC), summing to 35 s.", "Together these used 35 vCPU-minutes."]}}